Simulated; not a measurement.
{"formula": "BeP2", "space_group": "C2/c", "property": "point defect", "of": {"defect": "P vacancy", "site": ["P", "4e", 0, 0.067, 0.25]}, "method": {"name": "DD-RSH-CAM supercell at one k-point, with the atoms held where r²SCAN left them after a search in PBEsol, and corrected for its size", "program": "VASP 6.6.1, with our DFT code for the band gap and the permittivities, and pydefect 0.10.1 for the correction", "known_error": "This sort of defect wasn't checked systematically, but donors' levels deeper than 0.1 eV were 0.4 eV from measured ones on average, and anion vacancies' 0.2 eV."}, "caution": "Some of these results are doubtful; see the notes after them.", "structure": {"cell": {"a": 10.041, "b": 10.04, "c": 7.923, "beta": 108.42}, "sites": [["Be", "8f", 0.0835, 0.1864, 0.0765], ["Be", "8f", 0.1703, 0.4394, 0.4269], ["P", "4e", 0, 0.067, 0.25], ["P", "4e", 0, 0.5578, 0.25], ["P", "8f", 0.0807, 0.312, 0.5796], ["P", "8f", 0.1659, 0.064, 0.9158], ["P", "8f", 0.2462, 0.3122, 0.2531]], "relaxed_in": "r²SCAN", "starting_structure": "a calculated one from the Materials Project"}, "values": {"host_band_gap_eV": 1.58, "stable_charges": [1, 0, -1], "further_charges_may_be_stable": true, "transition_levels": [{"charges": "+1/0", "above_valence_band_eV": 0.59, "below_conduction_band_eV": 0.99}, {"charges": "0/-1", "above_valence_band_eV": 1.38, "below_conduction_band_eV": 0.21}]}, "ground_state": {"method": "r²SCAN", "program": "our DFT code", "energy_above_hull_meV_per_atom": 0, "magnetic_order": "none"}, "notes_on_the_results": {"notes": ["Charges from +3 to −1 were calculated, in a supercell of 72 atoms whose images lie 10.0 Å apart. There, at one mean-value k-point, away from Γ, VASP relaxed 16 defect structures with PBEsol, and then, with r²SCAN, the best at each charge that the defect held. A relaxation stops, often at its first step in the second functional, once it is predicted to gain under 4 meV more in the first or 8 meV in the second, and that gain is counted. One that runs out of steps may have up to 50 meV left. The size correction (after Kumagai and Oba) uses a static permittivity of 9.2 to 9.4 by axis. Of three sites it is on the one that is lowest at a charge of +1, by 0.03 and 0.18 eV in PBEsol. Its other charges were started only there, and on another site its levels may differ. Of the five sites that P has, only three were calculated.", "VASP then ran DD-RSH-CAM on three of the defect's structures and on the perfect cell, with the atoms held. Those are the states that were stable in r²SCAN or might become so, and the hybrid hasn't tested any other charge. The valence-band top is the perfect cell's highest level, moved by r²SCAN's step from its k-point to the true top, and the gap of 1.6 eV is DD-RSH-CAM's by our DFT code. DD-RSH-CAM's share of exact exchange falls from 100% at short range to 11% at long range, which is the inverse of the crystal's electronic permittivity, and is half way between at 0.4 Å.", "As the Fermi level rises through the gap, the defect's charge seems to go from +1 to 0, then −1. (+1/0) lies 0.59 eV above the valence-band top and 0.99 eV below the conduction-band bottom. (0/−1) lies 1.38 eV above the valence-band top and 0.21 eV below the conduction-band bottom.", "Counting from the valence-band top, the study from r²SCAN's energies, in HSE06's gap of 1.5 eV, has (+1/0) at 0.59 eV; (0/−1) at 1.41 eV. That puts (+1/0) 0.96 eV and (0/−1) 0.14 eV below HSE06's conduction-band bottom.", "At a charge of +1, its 2 nearest Be (at first 2.18 Å away) move about 0.3 Å outwards, and its 2 nearest P (at first 2.20 Å away) move about 0.45 Å inwards. At a charge of 0, with one unpaired electron and 64% of the atoms' spin on two P, its 2 nearest Be (at first 2.18 Å away) move about 0.25 Å outwards, and its 2 nearest P (at first 2.20 Å away) move about 0.15 Å inwards. At a charge of −1, its 2 nearest Be (at first 2.18 Å away) move about 0.05 Å inwards, and its 2 nearest P (at first 2.20 Å away) move about 0.25 Å inwards.", "The study in r²SCAN has these doubts, which the hybrid hasn't tested. A separate search, for the crystal's doping limits, found this defect lower, with a formation energy at the valence-band top of 3.47 eV at a charge of −1, though perhaps on another site. So a stable charge or a level may be missing or wrong here.", "The remaining notes are on the crystal's structure and ground state.", "At its size, the gap in r²SCAN is typically 20 to 40% too narrow, by our tests, and can be under half the real one."]}, "run_times": {"this_property": ["Our DFT code, r²SCAN DFPT permittivity and Born charges with their ground state (24 atoms, 60 k-points, further k-points of its own for the field's response): 44 s on 16 vCPUs (AMD EPYC).", "Our DFT code, RPA@r²SCAN dielectric matrix at one q-point with its ground state (24 atoms, 2 k-points, 1,581 empty bands, 150 eV screening cutoff): 64 s on 16 vCPUs (Intel Xeon).", "Our DFT code, DD-RSH-CAM single point (24 atoms, 45 k-points): 1.8 min on 16 vCPUs (AMD EPYC).", "Our DFT code, DD-RSH-CAM's screened stand-in single point with band energies (24 atoms, 45 k-points, bands at 4 k-points): 3.3 min on 16 vCPUs (AMD EPYC).", "Our DFT code, r²SCAN single point (24 atoms, 32 k-points): 19 s on 4 vCPUs (Intel Xeon).", "Our DFT code, HSE06 single point with band energies (24 atoms, 45 k-points, bands at 4 k-points): 2.4 min on 16 vCPUs (AMD EPYC).", "Our DFT code, r²SCAN single point with band energies (24 atoms, 48 k-points, bands at 4 k-points): 22 s on 4 vCPUs (Intel Xeon).", "Our DFT code, r²SCAN DFPT Γ-point phonons, permittivity and Born charges with their ground state (24 atoms, 60 k-points, further k-points of its own for the field's response): 52 s on 16 vCPUs (AMD EPYC).", "pydefect, finite-size charge corrections, 17 runs: 2 to 3 s each on 4 vCPUs (AMD EPYC), summing to 35 s.", "Its runs, timed or not, include those on the perfect crystal, and the semilocal search for the defect's structures."]}}